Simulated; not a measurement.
{"defect": "a vacancy of C", "place": "4.4 Å inside the electrode from interface 1", "stack": "monoclinic HfO₂(001) between TaC(001) electrodes", "series": ["A vacancy of C, in a stack of monoclinic HfO₂(001) between TaC(001) electrodes, by its depth"], "model": "The clean cell has 310 atoms and an area of 132 Å², with sides of 11.5 and 11.6 Å. It repeats the electrode and the oxide with no vacuum, so it's a shorted capacitor with two interfaces, whose outer planes of metal are 19.3 Å apart. The electrode is 5 atomic planes of rock-salt TaC(001). It's strained by +1.8% and +0.5% in the plane, to fit the oxide, which has r²SCAN's lattice. The oxide has its exact formula, with no further oxygen for the electrode. From interface 1 to 2, its planes of 10 cations have 13, 17, 20, 20, 20, 18 and 12 O atoms before, between and after them. The electrode has drawn O outwards, so that the oxide's outer layers are rebuilt and have O vacancies of their own. The learned potential PET-MAD annealed its faces from 2200 K, with springs that kept the electrode whole and the layers from mixing. r²SCAN took the lowest of 2 such stacks, tried 14 local disturbances on it (none of the last round lowered it by over 0.06 eV), and relaxed its atoms and period. It is one model, and a real interface has many structures. ", "method": "Plane-wave PAW DFT, with waves that fade out about a cutoff of 510 eV and end at 561, a shifted 2×2×1 k-mesh and 0.2 eV of Gaussian smearing, extrapolated to none. The meta-GGA r²SCAN relaxed all the atoms. The screened hybrid HSE06, the meta-GGA LAK and the GGA PBEsol are single points on its structures. Each functional's last run had a search for lower electronic states, and a free spin unless a note says otherwise. A hybrid gives the oxide the widest gap of these, and is the least suited to the metal. The learned potential PET-MAD relaxed 16 starts at this site. r²SCAN relaxed 1 of the resulting forms. Before r²SCAN's lowest form was chosen, another learned potential relaxed 64 distortions of the best so far, which gave no new form to try. The lattice is the clean stack's. Every formation energy includes r²SCAN's step to a 4×4×1 mesh, which is −0.01 eV. The oxide's band edges are its bulk's in the same functional, lined up by the potential at its inner atoms. The cell is neutral, so any charge on the defect comes from the electrodes, whose Fermi level sets it. Every value is for this cell's 7.5 × 10¹³ defects per cm², with no correction to a lone defect. Inside the oxide that density favours smaller charges, lowers a positive defect's levels and raises a negative one's. No value has vibrations or temperature.", "known_errors": "Against 10 measured barriers for electrons, in stacks with stoichiometric interfaces, HSE06 was 1.34 eV off on average (42% of their size), mostly too low. That failed our check, as it did no better between like cases than predicting no change. Against 8 measured barriers for electrons, in stacks with oxidised interfaces, HSE06 was 0.80 eV off on average (25% of their size), mostly too low. That failed our check, as it did no better between like cases than predicting no change. A defect's shift of the barrier had the measured sign in 9 of 9 cases in HSE06, as a median over sites, though 7 of those medians were under 0.1 eV. No formation energy or size of a shift was checked. Where this model's barriers differ from a real gate's, a defect inside the oxide can take another charge there, and its energy differs by about its charge times that. In r²SCAN, doubling the cell's area (at one k-point) lowered the formation energies of charged defects inside the oxide by 0.07 to 0.21 eV in HfO₂ (four cases, averaging 3.5% of their mean size) and by 0.4 to 0.5 eV in SiO₂ (three, 23%). It moved two in amorphous Al₂O₃ by −0.1 and +0.7 eV, the second of which had rebuilt the small cell's glass, and two at an interface by up to 0.06 eV. A harder search, from other random starts, agreed within 0.02 eV in 22 of 23 sampled cases, and lowered one O vacancy in a glass by 1.4 eV (23%). Both used only PET-MAD. Further starts from another learned potential lowered 5 of 50 cases by over 0.1 eV, by a median of 0.4 eV (19%) and up to 4.8, and the method says whether this case had those. No search annealed, so a lower form can still be missed, above all in a glass.", "conventions": "A formation energy exchanges atoms with graphite. A solid element has its r²SCAN structure and no spin. Edges and peaks count from the Fermi level, and the near atoms' places from the defect, with z rising through the oxide from interface 1 to 2. The barrier runs from the Fermi level to the oxide's conduction edge. The bands' shift fades towards a far electrode because the two are shorted. The barrier's shift follows that of the bands back to the nearer interface, and a positive one raises the electrode's effective work function.", "the_site_in_the_clean_stack_in_r²SCAN": [{"atom": "C70", "bonds_angstrom": ["Ta 2.20", "Ta 2.21", "Ta 2.25", "Ta 2.25", "Ta 2.25", "Ta 2.27"], "bader_charge": -2.0}], "formation_energy_eV": {"HSE06": -0.04, "LAK": 0.13, "r²SCAN": 0.19, "PBEsol": 0.11}, "shift_of_that_barrier_eV": {"HSE06": -0.02, "LAK": -0.01, "r²SCAN": -0.01, "PBEsol": -0.01}, "agreement_of_the_functionals": {"formation_energy": "within 0.05 eV of zero in some, with a spread of 0.23 eV", "shift_of_the_barrier": "within 0.02 eV of zero in all, with a spread of 0.01 eV"}, "relaxed_structure": {"r²SCAN": {"bonds_angstrom": {"Ta50": {"C18": 2.17, "C39": 2.21, "C47": 2.26, "C40": 2.26, "C30": 2.29}, "Ta102": {"C122": 2.2, "C99": 2.23, "C91": 2.24, "C82": 2.25, "C92": 2.28}, "Ta64": {"C60": 2.16, "C30": 2.2, "C82": 2.23, "C54": 2.26, "C59": 2.28}, "Ta74": {"C63": 2.15, "C92": 2.21, "C40": 2.24, "C62": 2.25, "C54": 2.29}, "Ta77": {"C75": 2.15, "C47": 2.21, "C59": 2.22, "C99": 2.24, "C69": 2.3}, "Ta73": {"C61": 2.13, "C39": 2.22, "C91": 2.24, "C69": 2.26, "C62": 2.29}}, "distances_across_the_vacancy_angstrom": {"Ta50–Ta73": {"now": 3.22, "clean": 3.1}, "Ta50–Ta77": {"now": 3.26, "clean": 3.13}, "Ta64–Ta77": {"now": 3.29, "clean": 3.15}, "Ta102–Ta77": {"now": 3.27, "clean": 3.15}, "Ta50–Ta74": {"now": 3.26, "clean": 3.16}, "Ta102–Ta64": {"now": 3.26, "clean": 3.17}}, "largest_move_of_a_host_atom_angstrom": {"within 5 Å": 0.12, "beyond": 0.05}, "near_atoms_angstrom": {"Ta50": [0.05, 0.01, -2.25], "Ta102": [0.01, -0.02, 2.27], "Ta64": [-2.29, 0.0], "Ta77": [0.42, -2.33, -0.01], "Ta74": [-0.42, 2.34, -0.01], "Ta73": [2.33, 0.47, -0.03], "C30": [-2.2, -0.43, -2.2], "C92": [-0.42, 2.22, 2.19], "C91": [2.2, 0.44, 2.21], "C82": [-2.2, -0.43, 2.22], "C99": [0.41, -2.21, 2.23], "C47": [0.41, -2.22, -2.22], "C54": [-2.64, 1.78, 0.01], "C39": [2.21, 0.44, -2.25], "C69": [2.65, -1.77, -0.02], "C40": [-0.4, 2.23, -2.25], "C59": [-1.78, -2.68, 0.03], "C62": [1.81, 2.69, -0.05], "C18": [-0.02, 0.0, -4.41], "C122": [-0.01, 0.0, 4.47], "C60": [-4.41, -0.88, -0.01], "C61": [4.42, 0.89, -0.03], "C75": [0.84, -4.44, -0.03], "C63": [-0.81, 4.45, -0.03]}}}, "electrons": {"HSE06": {"bader_charges": {"Ta50": 1.63, "Ta102": 1.66, "Ta64": 1.74, "Ta74": 1.72, "Ta77": 1.74, "Ta73": 1.73}, "their_changes_from_the_clean_stack": {"Ta50": -0.34, "Ta102": -0.32, "Ta64": -0.3, "Ta74": -0.31, "Ta77": -0.3, "Ta73": -0.29}, "spin_on_the_near_atoms_muB": 0.0, "shift_of_the_oxide's_bands_eV_by_distance_from_that_interface": {"5 Å": -0.02, "7 Å": -0.02, "10 Å": -0.01, "13 Å": -0.02, "15 Å": -0.02}}, "LAK": {"bader_charges": {"Ta50": 1.77, "Ta102": 1.8, "Ta64": 1.88, "Ta74": 1.86, "Ta77": 1.88, "Ta73": 1.88}, "their_changes_from_the_clean_stack": {"Ta50": -0.36, "Ta102": -0.33, "Ta64": -0.31, "Ta74": -0.31, "Ta77": -0.31, "Ta73": -0.3}, "spin_on_the_near_atoms_muB": 0.0, "shift_of_the_oxide's_bands_eV_by_distance_from_that_interface": {"5 Å": -0.02, "7 Å": -0.01, "10 Å": -0.01, "13 Å": -0.01, "15 Å": -0.02}}, "r²SCAN": {"bader_charges": {"Ta50": 1.62, "Ta102": 1.65, "Ta64": 1.73, "Ta74": 1.71, "Ta77": 1.73, "Ta73": 1.72}, "their_changes_from_the_clean_stack": {"Ta50": -0.34, "Ta102": -0.32, "Ta64": -0.3, "Ta74": -0.31, "Ta77": -0.3, "Ta73": -0.29}, "spin_on_the_near_atoms_muB": 0.0, "shift_of_the_oxide's_bands_eV_by_distance_from_that_interface": {"5 Å": -0.02, "7 Å": -0.01, "10 Å": -0.01, "13 Å": -0.01, "15 Å": -0.02}}, "PBEsol": {"bader_charges": {"Ta50": 1.5, "Ta102": 1.53, "Ta64": 1.6, "Ta74": 1.58, "Ta77": 1.6, "Ta73": 1.59}, "their_changes_from_the_clean_stack": {"Ta50": -0.31, "Ta102": -0.29, "Ta64": -0.28, "Ta74": -0.28, "Ta77": -0.28, "Ta73": -0.27}, "spin_on_the_near_atoms_muB": 0.0, "shift_of_the_oxide's_bands_eV_by_distance_from_that_interface": {"5 Å": -0.02, "7 Å": -0.01, "10 Å": -0.01, "13 Å": -0.01, "15 Å": -0.01}}}, "run_times": ["search of the defect's forms with the learned potential PET-MAD (309 atoms): 219 s on 16 vCPUs (AMD EPYC).", "relaxation with r²SCAN, 2 runs (309 to 310 atoms): 148 to 360 s each on 32 vCPUs (AMD EPYC).", "single point with r²SCAN, 4 runs (309 to 310 atoms): 524 to 1,268 s each on 32 vCPUs (AMD EPYC, Intel Xeon).", "relaxations with a learned potential, and not DFT (309 atoms): 11 s on one shared H100.", "single point with HSE06, 2 runs (309 to 310 atoms): 294 to 305 s each on one H200.", "single point with LAK, 2 runs (309 to 310 atoms): 1,358 to 2,409 s each on 32 vCPUs (AMD EPYC, Intel Xeon).", "single point with PBEsol, 2 runs (309 to 310 atoms): 833 to 994 s each on 32 vCPUs (AMD EPYC)."]}